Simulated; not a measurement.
{"formula": "Bi4Ta2O11", "space_group": "P-1", "property": "dielectric response", "method": {"name": "r²SCAN perturbation theory, at 0 K", "program": "dft", "known_error": "In our tests of r²SCAN on salts of Pb or Bi, without spin–orbit coupling, the static permittivity was typically 17% from the measured one and up to 68% (12 crystals), and no electronic permittivity under 10 was compared with a measurement."}, "notes": ["The indices and the reflectance, at normal incidence, hold well below the gap and above the vibrations, and the polarisability is by Clausius and Mossotti's relation. A single permittivity is a mean over directions, and the single index and the reflectance follow from the mean electronic permittivity. The principal indices are listed lowest first, and the birefringence is their spread.", "Tensors have x along a and y in the plane of a and b, and a Born tensor is that of the atom at its site's listed position, with a row for each direction of the field. An element's sites are numbered in the structure's order.", "The listed frequencies are harmonic, at Γ and transverse, with each degenerate set given once. Stability away from Γ wasn't calculated.", "The remaining notes are on the crystal's structure and ground state.", "With spin–orbit coupling a gap in r²SCAN is usually too narrow, so it needn't be nearer the real one than the gap without."], "caution": "The crystal's structure or ground state is in some doubt; see the notes after the results.", "values": {"static_permittivity": 66.6, "electronic_permittivity": 5.67, "ionic_permittivity": 60.9, "refractive_index": 2.38, "principal_refractive_indices": [2.328, 2.403, 2.412], "birefringence": 0.084, "reflectance_below_the_gap": 0.167, "electronic_polarisability_Å3_per_formula_unit": 36.0, "static_permittivity_tensor": [[74.9, -2.1, -12.5], [-2.1, 88.5, -2.1], [-12.5, -2.1, 36.3]], "electronic_permittivity_tensor": [[5.72, -0.01, -0.17], [-0.01, 5.77, -0.01], [-0.17, -0.01, 5.52]], "born_charges_e": [{"site": "Bi1", "mean": 4.27, "tensor": [[4.42, 0.1, -0.57], [0.04, 5.12, 0.09], [-0.59, 0.05, 3.28]]}, {"site": "Bi2", "mean": 4.42, "tensor": [[5.0, -0.11, -0.56], [-0.03, 4.68, -0.07], [-0.41, -0.07, 3.59]]}, {"site": "Bi3", "mean": 4.64, "tensor": [[4.86, -0.13, 0.14], [-0.22, 4.87, -0.32], [0.35, -0.36, 4.17]]}, {"site": "Bi4", "mean": 4.47, "tensor": [[4.51, 0.05, -0.56], [0.14, 4.97, 0.24], [-0.31, 0.37, 3.91]]}, {"site": "Ta1", "mean": 8.1, "tensor": [[7.83, 0.37, 0.25], [0.52, 8.07, -0.43], [-0.24, 0.17, 8.39]]}, {"site": "Ta2", "mean": 7.84, "tensor": [[7.54, -0.39, 0.01], [-0.52, 8.1, 0.37], [-0.33, -0.25, 7.87]]}, {"site": "O1", "mean": -2.69, "tensor": [[-2.77, 0.11, -0.49], [0.26, -2.28, -0.19], [-0.54, -0.12, -3.03]]}, {"site": "O2", "mean": -2.69, "tensor": [[-2.07, -0.08, 0.52], [-0.18, -2.92, 0.29], [0.08, 0.14, -3.09]]}, {"site": "O3", "mean": -3.09, "tensor": [[-4.99, 0.92, -0.55], [0.92, -2.85, 0.21], [0.03, 0.07, -1.42]]}, {"site": "O4", "mean": -3.04, "tensor": [[-4.98, -0.85, -0.28], [-0.92, -2.93, -0.16], [0.32, 0, -1.22]]}, {"site": "O5", "mean": -3.05, "tensor": [[-3.83, -0.68, 0.23], [-0.95, -2.8, 0.27], [-0.34, 0.14, -2.53]]}, {"site": "O6", "mean": -3.07, "tensor": [[-3.89, 0.68, 0], [0.91, -2.8, -0.23], [-0.42, -0.09, -2.52]]}, {"site": "O7", "mean": -3.39, "tensor": [[-2.26, -0.01, 0.08], [0.03, -6.21, -0.06], [0.23, -0.12, -1.69]]}, {"site": "O8", "mean": -3.12, "tensor": [[-2.48, 0.19, 0.36], [0.34, -2.9, -0.43], [0.33, -0.49, -3.98]]}, {"site": "O9", "mean": -2.89, "tensor": [[-2.74, -0.15, 0.2], [-0.31, -2.59, 0.32], [0.12, 0.31, -3.33]]}, {"site": "O10", "mean": -3.34, "tensor": [[-2.47, 0, 0.03], [-0.04, -6.12, 0.08], [0.03, 0.15, -1.42]]}, {"site": "O11", "mean": -3.36, "tensor": [[-1.69, 0, 1.18], [0.02, -1.42, 0.02], [1.71, 0.09, -6.99]]}], "infrared_active_frequencies_cm-1": [50, 55, 61, 65, 74, 78, 85, 90, 117, 119, 124, 136, 144, 152, 154, 167, 175, 192, 208, 223, 230, 233, 247, 251, 260, 278, 282, 296, 299, 313, 334, 360, 368, 386, 399, 425, 445, 455, 496, 506, 519, 543, 558, 584, 602, 662, 838, 867], "permittivity_that_each_adds": [0.13, 0.69, 0.79, 0.43, 2.15, 1.53, 13.4, 1.74, 2.24, 4.48, 1.17, 15.8, 0.73, 1.09, 1.36, 0.61, 0.57, 2.35, 0.35, 0.46, 0.85, 1.92, 0.56, 1.05, 0.45, 0.27, 0.4, 0.3, 0.07, 0.45, 0.07, 0.06, 0.19, 0.06, 0.02, 0.28, 0.23, 0.06, 0.27, 0.38, 0.2, 0.1, 0.25, 0.08, 0.0, 0.15, 0.08, 0.0], "other_optical_frequencies_cm-1": [42, 47, 52, 56, 61, 63, 71, 85, 91, 92, 105, 116, 120, 123, 127, 138, 146, 155, 163, 169, 193, 203, 217, 223, 240, 247, 269, 280, 286, 293, 304, 328, 341, 353, 371, 383, 390, 403, 426, 437, 449, 486, 501, 520, 553, 592, 607, 634, 646, 728, 903], "highest_polar_longitudinal_frequency_cm-1": 871}, "structure": {"cell": {"a": 6.614, "b": 7.667, "c": 9.943, "alpha": 79.01, "beta": 89.57, "gamma": 89.87}, "sites": [["Bi", "2i", 0.0679, 0.0488, 0.3168], ["Bi", "2i", 0.1093, 0.5459, 0.3316], ["Bi", "2i", 0.249, 0.8733, 0.023], ["Bi", "2i", 0.2646, 0.375, 0.0196], ["Ta", "2i", 0.4105, 0.2025, 0.6907], ["Ta", "2i", 0.4155, 0.7031, 0.6864], ["O", "2i", 0.0409, 0.0874, 0.1048], ["O", "2i", 0.0949, 0.6132, 0.1179], ["O", "2i", 0.1315, 0.2574, 0.6513], ["O", "2i", 0.1315, 0.6566, 0.6732], ["O", "2i", 0.2832, 0.2692, 0.2623], ["O", "2i", 0.2862, 0.8542, 0.2628], ["O", "2i", 0.3428, 0.9464, 0.7131], ["O", "2i", 0.3884, 0.1756, 0.8947], ["O", "2i", 0.4125, 0.6333, 0.9013], ["O", "2i", 0.482, 0.4538, 0.6848], ["O", "2i", 0.494, 0.7825, 0.4998]], "relaxed_in": "r²SCAN", "starting_structure": "a calculated one from the Materials Project"}, "ground_state": {"method": "r²SCAN", "program": "dft", "energy_above_hull_meV_per_atom": 0, "magnetic_order": "none"}, "notes_on_the_results": {"notes": ["Of the 60.9 that the ions add to the mean permittivity, 15.8 comes from the vibration at 136 cm⁻¹ (kinetic energy 74% O and 22% Bi) and 13.4 from that at 85 cm⁻¹ (41% Bi, 39% O and 20% Ta). The lowest vibration that adds 0.1 or more is at 50 cm⁻¹ (83% Bi and 14% Ta), and adds 0.13. The polar vibrations' mean frequency, weighted by what each adds and taken over inverse squares, is 109 cm⁻¹.", "The lowest optical vibration's kinetic energy is 65% Bi and 32% Ta, and the highest one's 100% O.", "The structure's symmetry forbids piezoelectricity.", "The remaining notes are on the crystal's structure and ground state.", "The ground state's band edges weren't searched for again with spin–orbit coupling, so its gap with that may be too wide.", "Without spin–orbit coupling, a wide gap in r²SCAN of an oxide of Bi is typically within about 10% of the measured edge of absorption."]}, "run_times": {"this_property": ["r²SCAN DFPT Γ-point phonons, permittivity and Born charges with their ground state (34 atoms, 18 k-points, 6×6×6 k-mesh for the field's response in a reduced basis): 61 min on 16 vCPUs (AMD EPYC)."]}}